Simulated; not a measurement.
{"formula": "Ti8Sn2Bi", "space_group": "C2/m", "property": "electric field gradients and quadrupole couplings", "method": {"name": "r²SCAN", "program": "dft", "known_error": "In our tests on 74 crystals, none a known magnet or with a U, 83 quadrupole couplings lay typically 10% from the measured ones, but small ones can be far off, and in four salts with nearly degenerate d orbitals Fe's Mössbauer splittings were mostly 1.6 to 3 times too large."}, "notes": ["The gradients are for atoms at rest. Vzz is the tensor's principal value of largest size. A coupling is the size of eQVzz/h, for the isotope's tabulated quadrupole moment Q (Stone, IAEA, INDC(NDS)-0833, 2021, and for Bi arXiv:2503.19488). A site's number counts its element's sites in the structure's order. The gradients are calculated with harder PAW data than usual, which can change the gradients at elements other than Bi by about a tenth.", "Spin–orbit coupling is left out, which can move the gradients at and beside Sn and Bi. In our tests it moved some heavy elements' by next to nothing, and Bi's in Bi₂Se₃ by over half.", "The gradients are those of the magnetic state, whose order, uneven filling of the orbitals or slight distortion can give a site a gradient or an asymmetry that the structure's symmetry forbids. Where it makes a site's atoms differ, the largest is given. An NQR line leaves out the hyperfine field of that order, which would split it.", "The remaining notes are on the crystal's structure and ground state.", "r²SCAN can give a metal moments that are too large, or that the real one lacks, and can choose the wrong order."], "caution": "Some of these results are doubtful; see the notes after them.", "structure": {"cell": {"a": 14.122, "b": 4.642, "c": 7.171, "beta": 119.08}, "sites": [["Ti", "4i", 0.0896, 0, 0.4527], ["Ti", "4i", 0.1823, 0, 0.8984], ["Ti", "4i", 0.3506, 0, 0.8033], ["Ti", "4i", 0.4691, 0, 0.2652], ["Sn", "4i", 0.294, 0, 0.3541], ["Bi", "2a", 0, 0, 0]], "relaxed_in": "r²SCAN", "starting_structure": "a calculated one from the Alexandria database"}, "values": {"sites": {"Ti1": {"Vzz_1e21_V_per_m2": -2.06, "asymmetry": 0.99, "isotope": "49Ti", "quadrupole_coupling_size_MHz": 12.3, "highest_NQR_line_MHz": 2.36}, "Ti2": {"Vzz_1e21_V_per_m2": 1.47, "asymmetry": 0.07, "isotope": "49Ti", "quadrupole_coupling_size_MHz": 8.77, "highest_NQR_line_MHz": 1.88}, "Ti3": {"Vzz_1e21_V_per_m2": -4.83, "asymmetry": 0.08, "isotope": "49Ti", "quadrupole_coupling_size_MHz": 28.9, "highest_NQR_line_MHz": 6.18}, "Ti4": {"Vzz_1e21_V_per_m2": -1.8, "asymmetry": 0.86, "isotope": "49Ti", "quadrupole_coupling_size_MHz": 10.7, "highest_NQR_line_MHz": 2.12}, "Sn": {"Vzz_1e21_V_per_m2": 8.19, "asymmetry": 0.37}, "Bi": {"Vzz_1e21_V_per_m2": -12.3, "asymmetry": 0.09, "Vzz_axis": "towards a neighbouring Ti", "isotope": "209Bi", "quadrupole_coupling_size_MHz": 126, "highest_NQR_line_MHz": 20.9}}}, "ground_state": {"method": "r²SCAN", "program": "dft", "energy_above_hull_meV_per_atom": 64, "magnetic_order": "antiferromagnetic"}, "notes_on_the_results": {"notes": ["By Löwdin's projections, Bi's p orbital along the axis of Vzz holds 1.29 electrons, and the two across it 1.27 each on average. These counts move charge from anions to cations, so they compare only between sites with like neighbours, and to about 0.03 electron. In our tests an imbalance of under 0.2 electron followed the gradient poorly.", "At Ti1, Ti2, Ti3, Ti4 and Sn, a coarser mesh of k-points may change the gradient by up to a quarter, or by 0.04 × 10²¹ V/m² where it is small.", "Where the asymmetry is near 1, Vzz's sign and axis say little."]}, "run_times": {"this_property": ["r²SCAN single point with electric field gradients (22 atoms, 480 k-points, spin-polarised, 800 eV cutoff): 8.8 min on 32 vCPUs (AMD EPYC).", "r²SCAN single point with electric field gradients (22 atoms, 210 k-points, spin-polarised, 800 eV cutoff): 8.2 min on 16 vCPUs (AMD EPYC).", "r²SCAN single point (22 atoms, 210 k-points, spin-polarised): 1.8 min on 16 vCPUs (AMD EPYC).", "Together these used 7.3 vCPU-hours."]}}